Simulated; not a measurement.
{"formula": "InSb", "space_group": "P6_3mc", "property": "a calculation that gave no result", "of": {"calculation": "band gap's change with temperature"}, "method": {"name": "the non-adiabatic theory of Allen, Heine and Cardona, with r²SCAN's electrons and harmonic phonons from displaced atoms in a supercell", "program": "dft"}, "notes": ["The remaining notes are on the crystal's structure and ground state.", "A real form can lie above another if it is made at high pressure or temperature. DFT can also misrank two forms, as r²SCAN puts rutile above anatase, and hcp Co above bcc.", "With spin–orbit coupling a gap in r²SCAN+rVV10 is usually too narrow, so it needn't be nearer the real one than the gap without."], "caution": "The crystal's structure or ground state is in some doubt; see the notes after the results.", "structure": {"cell": {"a": 4.597, "c": 7.575}, "sites": [["In", "2b", "1/3", "2/3", 0], ["Sb", "2b", "1/3", "2/3", 0.3737]], "relaxed_in": "r²SCAN+rVV10", "starting_structure": "a calculated one from the Materials Project"}, "ground_state": {"method": "r²SCAN+rVV10", "program": "dft", "energy_above_hull_meV_per_atom": 9, "magnetic_order": "none"}, "notes_on_the_results": {"notes": ["The long polar waves need the crystal's Born charges, which couldn't be had. In r²SCAN the least direct gap is under our limit of 0.3 eV, below which the response to a field may not be converged.", "The remaining notes are on the crystal's structure and ground state.", "The crystal lies 9 meV per atom above another structure of this formula, a measured one (COD 9008853) in space group F-43m.", "In r²SCAN+rVV10, a gap as narrow as this crystal's is often half the real one, or less."]}, "run_times": {"this_calculation": ["r²SCAN single point (4 atoms, 320 k-points): 6 s on 4 vCPUs (AMD EPYC).", "r²SCAN DFPT permittivity and Born charges with their ground state (4 atoms, 320 k-points, 600-point k-mesh for the density and further k-points of its own for the field's response): 1.9 min on 4 vCPUs (AMD EPYC).", "The learned potential PET-OMAD, relaxation, and quasi-harmonic phonons in supercells (4-atom unit cell): 82 s on 4 vCPUs (AMD EPYC).", "r²SCAN+rVV10 single point, 7 runs (4 atoms, 320 k-points): 6 to 8 s each on 4 vCPUs (AMD EPYC), summing to 50 s.", "r²SCAN+rVV10 single point with band energies, 7 runs (4 atoms): from 13 s (196 k-points, bands at 90 k-points) to 21 s (320 k-points, bands at 138 k-points) on 4 vCPUs (AMD EPYC), summing to 1.8 min.", "The learned potential PET-MAD, relaxation, and quasi-harmonic phonons in supercells (4-atom unit cell): 1.9 min on 4 vCPUs (AMD EPYC).", "Together these used 32 vCPU-minutes."]}}